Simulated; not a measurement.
{"formula": "In2O(TeO3)2", "space_group": "C2/c", "property": "refractive index and optical absorption", "method": {"name": "r²SCAN by independent particles, moved to HSE06's gap, without excitons, local fields, phonons or spin–orbit coupling", "program": "dft", "known_error": "In our tests on 54 crystals with direct gaps over 1.2 eV, it missed the refractive index measured below the gap by 3% on average, while Abbe numbers were about a quarter too high, and absorption near the edge was often only half the measured."}, "notes": ["If p, d or f levels of Te form a band edge, spin–orbit coupling mixes them, which can brighten a weak or forbidden transition, though not one that parity forbids.", "The onsets share the error of HSE06's gap. In our tests on 31 oxides and halides of Zn, Cd, Ga, In, Ge, Sn or Sb, HSE06's gap was nearly always narrower than the measured one, by 0.55 eV on average.", "Coordinates of k are in the reciprocal axes of the conventional cell.", "The remaining notes are on the crystal's structure and ground state.", "The gap in r²SCAN is typically 20 to 30% too narrow, by our tests."], "values": {"refractive_index_at_long_wavelengths": 1.99, "electronic_permittivity": 3.96, "refractive_index_at_589_nm": 2.05, "refractive_index_at_589_nm_by_polarisation": {"along b": 2.04, "at 18° from c": 2.04, "at 43° from a": 2.06}, "birefringence_at_long_wavelengths": 0.016, "birefringence_at_589_nm": 0.022, "abbe_number": 24, "onset_of_direct_absorption_at_1_per_μm_eV": 4.2, "onset_above_band_gap_eV": 0.19, "onset_of_direct_absorption_at_10_per_μm_eV": 4.56, "direct_absorption_at_589_nm_per_μm": 0, "efficiency_of_an_ideal_solar_cell_0.5_μm_thick_by_direct_absorption_percent": 0.0}, "structure": {"cell": {"a": 9.394, "b": 8.201, "c": 9.957, "beta": 115.02}, "sites": [["In", "8f", 0.1326, 0.0752, 0.441], ["Te", "8f", 0.214, 0.2536, 0.8015], ["O", "4e", 0, 0.9272, 0.25], ["O", "8f", 0.0991, 0.1209, 0.0789], ["O", "8f", 0.1913, 0.4264, 0.0791], ["O", "8f", 0.2237, 0.2874, 0.3573]], "relaxed_in": "r²SCAN", "starting_structure": "a calculated one from the Alexandria database"}, "ground_state": {"method": "r²SCAN", "program": "dft", "energy_above_hull_meV_per_atom": 96, "magnetic_order": "none"}, "notes_on_the_results": {"notes": ["Every transition is moved up by 0.87 eV, which makes the least direct gap 4.13 eV, as in HSE06. The band gap in HSE06 is 4.00 eV, and without phonons nothing is absorbed between the two.", "The transition across r²SCAN's least direct gap, at a point near k = (0.13, 0, 0.27), is weak: its Kane energy 2|p|²/m is 0.06 eV, as a mean over polarisations. The first transition at that point whose mean Kane energy is 1 eV or more lies 1.88 eV higher.", "The polarisations' onsets lie close together: their spread, from where one reaches 1 per μm to where all do, is 0.08 eV.", "Up to 11 eV, the mean ε₂, smoothed by 0.1 eV, has peaks of 2.1 at 4.8 eV, 5.0 at 6.0 eV and 5.3 at 6.7 eV."]}, "run_times": {"this_property": ["HSE06 single point with band energies (22 atoms, 18 k-points, bands at 6 k-points): 27 s on 16 vCPUs (AMD EPYC).", "r²SCAN single point with independent-particle optics (22 atoms, 63 k-points, 172 bands, k·p interpolation between the k-points): 83 s on 4 vCPUs (AMD EPYC).", "r²SCAN single point with independent-particle optics (22 atoms, 63 k-points, 1 k-point for the optics, 37 empty bands): 32 s on 4 vCPUs (AMD EPYC).", "Together these used 15 vCPU-minutes."]}}